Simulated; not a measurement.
{"formula": "ZrB2", "space_group": "P6/mmm", "property": "the elastic constants, and the bulk, shear and Young's moduli", "method": {"name": "small strains, starting from the crystal as relaxed in revTPSS", "program": "VASP 6.6.1", "run_in": "revTPSS", "as_run": ["VASP strained the relaxed crystal, in revTPSS."], "in_general": "The cell is strained slightly along each independent direction, its atoms are relaxed, and the elastic constants are read from the stresses, in the ground state's own method and magnetic order. The moduli are Hill's means for a dense polycrystal at 0 K. They say how a perfect crystal gives at first, and nothing of when it yields or breaks. Our DFT code, VASP or ABINIT gives the forces and stresses, and our own scripts fit the constants to them. Outside our DFT code they also relax the atoms, and they correct VASP's stress for its cutoff."}, "notes": ["VASP strained the relaxed crystal, in revTPSS."], "values": {"bulk_modulus_in_GPa": 250, "shear_modulus_in_GPa": 246, "Young's_modulus_in_GPa": 557}, "structure": {"cell": {"a": 3.161, "c": 3.515}, "sites": [["Zr", "1a", 0, 0, 0], ["B", "2d", "1/3", "2/3", 0.5]], "relaxed_in": "revTPSS", "starting_structure": "a measured one from the Crystallography Open Database"}, "notes_on_the_results": {"notes": ["Elastic constants in GPa (atoms relaxed under strains of about 2%, x along a and y in the plane of a and b): C₁₁ = 587, C₁₂ = 54.7, C₁₃ = 130, C₃₃ = 455, C₄₄ = 274.", "A polycrystal, by Hill's mean: bulk modulus 250 GPa, shear modulus 246 GPa, Young's modulus 557 GPa, Poisson's ratio 0.13."]}, "run_times": {"this_calculation": ["The learned potential PET-OMat, finite-difference Hessian to precondition DFT's relaxation, 4 runs (3 atoms): 1 to 10 s each on 4 vCPUs (AMD EPYC), summing to 22 s.", "VASP, revTPSS relaxation in a fixed cell for the elastic constants, 4 runs (3 atoms, 11,109 k-points): from 36 s (1 step) to 6.7 min (2 steps) on 16 vCPUs, summing to 13 min.", "Together these used 3.5 vCPU-hours."]}}